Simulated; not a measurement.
{"formula": "C30H24N10O2", "space_group": "P-1", "property": "refractive index and optical absorption", "method": {"name": "r²SCAN+rVV10 by independent particles, moved to HSE06's gap, without excitons, local fields, phonons or spin–orbit coupling", "program": "dft", "known_error": "In our tests on three crystals of molecules or rare-gas atoms the refractive index was 6 to 9% too high, partly because their relaxed cells are denser than the measured ones."}, "notes": ["Local fields, which are strong in a molecule or a molecular ion, would lower the index most along its bonds, and can halve the birefringence, though they hardly changed a carbonate's.", "The onsets rest on HSE06's gap, which is too narrow in such crystals, and leave out excitons, which lower a real edge and so take back much of that error, or reverse it. In our two tests, that gap lay 0.3 and 0.4 eV above the measured edge of absorption.", "The remaining notes are on the crystal's structure and ground state.", "In a crystal of molecules, the gap in r²SCAN+rVV10 was typically 35 to 45% narrower than by G₀W₀ in our tests."], "structure": {"cell": {"a": 7.059, "b": 7.511, "c": 12.942, "alpha": 104.75, "beta": 93.39, "gamma": 108.31}, "sites": [["C", "2i", 0.0179, 0.4038, 0.0765], ["C", "2i", 0.1234, 0.8965, 0.2723], ["C", "2i", 0.1634, 0.5657, 0.9462], ["C", "2i", 0.1795, 0.4678, 0.0228], ["C", "2i", 0.1979, 0.9545, 0.1847], ["C", "2i", 0.1934, 0.2142, 0.3739], ["C", "2i", 0.1921, 0.3514, 0.4757], ["C", "2i", 0.236, 0.6052, 0.6032], ["C", "2i", 0.2724, 0.1529, 0.194], ["C", "2i", 0.2699, 0.2854, 0.29], ["C", "2i", 0.2934, 0.812, 0.663], ["C", "2i", 0.3173, 0.0467, 0.8212], ["C", "2i", 0.362, 0.9536, 0.6094], ["C", "2i", 0.3837, 0.1976, 0.7739], ["C", "2i", 0.4104, 0.1491, 0.6661], ["H", "2i", 0.0301, 0.3285, 0.1364], ["H", "2i", 0.0301, 0.1634, 0.5666], ["H", "2i", 0.0627, 0.7421, 0.2671], ["H", "2i", 0.1969, 0.8449, 0.1118], ["H", "2i", 0.2915, 0.6991, 0.846], ["H", "2i", 0.3204, 0.4441, 0.0405], ["H", "2i", 0.3338, 0.2044, 0.1279], ["H", "2i", 0.299, 0.0784, 0.906], ["H", "2i", 0.3239, 0.4417, 0.3013], ["H", "2i", 0.3727, 0.9068, 0.5244], ["H", "2i", 0.4107, 0.3477, 0.82], ["H", "2i", 0.4659, 0.2609, 0.6255], ["O", "2i", 0.3265, 0.6327, 0.8982], ["N", "2i", 0.1081, 0.3003, 0.5595], ["N", "2i", 0.1199, 0.0221, 0.3656], ["N", "2i", 0.1351, 0.4604, 0.642], ["N", "2i", 0.2743, 0.5449, 0.5011], ["N", "2i", 0.2745, 0.8581, 0.7682]], "relaxed_in": "r²SCAN+rVV10", "starting_structure": "a measured one from the Crystallography Open Database"}, "values": {"refractive_index_at_long_wavelengths": 1.84, "electronic_permittivity": 3.38, "refractive_index_at_589_nm": 1.9, "refractive_index_at_589_nm_by_polarisation": {"at 22° from a": 1.61, "at 42° from c": 1.99, "at 51° from b": 2.08}, "birefringence_at_long_wavelengths": 0.405, "birefringence_at_589_nm": 0.471, "abbe_number": 17, "onset_of_direct_absorption_at_1_per_μm_eV": 3.23, "onset_above_band_gap_eV": 0.27, "onset_of_direct_absorption_at_10_per_μm_eV": 4.34, "direct_absorption_at_589_nm_per_μm": 0, "efficiency_of_an_ideal_solar_cell_0.5_μm_thick_by_direct_absorption_percent": 1.9}, "ground_state": {"method": "r²SCAN+rVV10", "program": "dft", "energy_above_hull_meV_per_atom": 218, "magnetic_order": "none"}, "notes_on_the_results": {"notes": ["Every transition is moved up by 0.87 eV, which makes the least direct gap 2.98 eV, as in HSE06. The band gap in HSE06 is 2.96 eV, and without phonons nothing is absorbed between the two.", "The transition across r²SCAN+rVV10's least direct gap, at Γ, is forbidden or nearly so: its Kane energy 2|p|²/m is under 0.01 eV. The first transition at that point whose mean Kane energy is 1 eV or more lies 1.60 eV higher.", "Some polarisation reaches 1 per μm at 3.21 eV, and at 4.38 eV all of them do, a spread of 1.18 eV. The first polarisation lies at 40° from c and the last at 18° from a, 74° apart. In between, the strongest absorption falls back to 0.11 per μm, at 3.70 eV.", "Up to 10 eV, the mean ε₂, smoothed by 0.1 eV, has peaks of 5.6 at 4.6 eV, 3.7 at 5.3 eV, 3.2 at 6.3 eV and 1.1 at 8.8 eV.", "Sunlight (AM1.5G) offers 2.1 mA/cm² above the band gap of 2.96 eV, of which a film 500 nm thick on a mirror, with no reflection at its front, absorbs 0.8. With only the radiative loss of a perfect absorber with that gap, a film's efficiency would be 1.9%.", "The remaining notes are on the crystal's structure and ground state.", "Its volume ends 7% smaller than in the measured structure from which it began. The calculation leaves out thermal and zero-point expansion."]}, "run_times": {"this_property": ["HSE06 single point with band energies (66 atoms, 18 k-points, bands at 6 k-points): 84 s on 32 vCPUs (Intel Xeon).", "r²SCAN+rVV10 single point with independent-particle optics (66 atoms, 32 k-points, 16-point k-mesh for the optics, 257 bands, k·p interpolation between the k-points): 71 s on 16 vCPUs (Intel Xeon).", "r²SCAN+rVV10 single point with independent-particle optics (66 atoms, 32 k-points, 1 k-point for the optics, 85 empty bands): 64 s on 16 vCPUs (Intel Xeon).", "Together these used 81 vCPU-minutes."]}}